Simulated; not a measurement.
{"formula": "NdOBr", "space_group": "P4/nmm", "property": "infrared spectrum", "method": {"name": "r²SCAN, from the harmonic vibrations at Γ and the Born charges", "program": "our DFT code", "known_error": "In our tests of r²SCAN on 200 measured infrared and Raman lines of 41 crystals, half of the frequencies were within 1.6% and nine in ten within 7%, soft ones worst, but no intensity was compared with a measurement; none of those tests used our PAW files with 4f in the core."}, "notes": ["By symmetry, the optical modes are 2A1g + B1g + 3Eg, seen in Raman spectra alone; and 2A2u + 2Eu, seen in infrared spectra alone.", "Only a few kinds of bond are examined in naming a mode's motion, so it may also stretch others.", "The lines are at their harmonic, transverse frequencies. Stability away from Γ wasn't calculated. Intensities are areas, averaged over directions and for a mole of the formula as it's written. A relative one has the largest as 100, and is null where symmetry forbids the line. Brackets give the direction of the field that is absorbed. Only the main shares of the kinetic energy are given.", "The remaining notes are on the crystal's structure and ground state.", "Nd is calculated as trivalent, with its 4f electrons held in the core, so their moment and levels are left out. Its PAW file is pslibrary's, regenerated with an added f projector that was set by agreement with VASP.", "The gap in r²SCAN is usually too narrow, but the 4f levels that are left out, above all Pr's and Tb's, can really lie inside a wide gap, and make the real one narrower still."], "caution": "The crystal's structure or ground state is in some doubt; see the notes after the results.", "values": {"infrared_active_lines": 4, "strongest_line_cm-1": 351, "its_intensity_km_per_mol": 1245, "total_intensity_km_per_mol": 1688, "highest_polar_longitudinal_frequency_cm-1": 558, "lines": [{"frequency_cm-1": 83, "symmetry": "Eu (⊥ c)", "relative_intensity": 9, "raman_active": false, "kinetic_energy": "Br 67%, Nd 32%"}, {"frequency_cm-1": 85, "symmetry": "Eg", "relative_intensity": null, "raman_active": true, "kinetic_energy": "Br 95%"}, {"frequency_cm-1": 110, "symmetry": "A2u (∥ c)", "relative_intensity": 3, "raman_active": false, "kinetic_energy": "Br 66%, Nd 33%"}, {"frequency_cm-1": 116, "symmetry": "A1g", "relative_intensity": null, "raman_active": true, "kinetic_energy": "Br 91%"}, {"frequency_cm-1": 125, "symmetry": "Eg", "relative_intensity": null, "raman_active": true, "kinetic_energy": "Nd 95%"}, {"frequency_cm-1": 195, "symmetry": "A1g", "relative_intensity": null, "raman_active": true, "kinetic_energy": "Nd 91%"}, {"frequency_cm-1": 351, "symmetry": "Eu (⊥ c)", "relative_intensity": 100, "raman_active": false, "kinetic_energy": "O 92%", "motion": "stretches Nd–O"}, {"frequency_cm-1": 365, "symmetry": "B1g", "relative_intensity": null, "raman_active": true, "kinetic_energy": "O 100%", "motion": "stretches Nd–O"}, {"frequency_cm-1": 490, "symmetry": "Eg", "relative_intensity": null, "raman_active": true, "kinetic_energy": "O 100%", "motion": "stretches Nd–O"}, {"frequency_cm-1": 498, "symmetry": "A2u (∥ c)", "relative_intensity": 24, "raman_active": false, "kinetic_energy": "O 92%", "motion": "stretches Nd–O"}]}, "structure": {"origin_choice": 2, "cell": {"a": 4.013, "c": 8.189}, "sites": [["Nd", "2c", 0.25, 0.25, 0.1462], ["O", "2a", 0.75, 0.25, 0], ["Br", "2c", 0.25, 0.25, 0.6584]], "relaxed_in": "r²SCAN", "starting_structure": "a measured one from the Crystallography Open Database"}, "ground_state": {"method": "r²SCAN", "program": "our DFT code", "energy_above_hull_meV_per_atom": 0, "magnetic_order_without_4f_moments": "none"}, "notes_on_the_results": {"notes": ["The Born charges, as means over directions and each element's atoms, are 3.94 for Nd, −2.64 for O and −1.30 for Br. A line's dipole needn't follow from the mean Born charges, since their principal values run from −2.93 to −2.05 for O.", "The remaining notes are on the crystal's structure and ground state.", "Its volume ends 7% larger and its cell's c ends 7% longer than in the measured structure from which it began, which is beyond the usual error."]}, "run_times": {"this_property": ["Our DFT code, r²SCAN DFPT Γ-point phonons, permittivity and Born charges with their ground state (6 atoms, 64 k-points, 64-point k-mesh for the field's response in a reduced basis, 384-point k-mesh for the sum of the electric susceptibility): 2.7 min on 4 vCPUs (Intel Xeon)."]}}